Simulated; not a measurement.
{"formula": "C28H26Si2", "space_group": "P-1", "property": "effective masses", "method": {"name": "r²SCAN+rVV10 without spin–orbit coupling or phonons, as the bare bands' conductivity masses, averaged over each edge's carriers at 300 K", "program": "The DFT code and BoltzTraP2 26.3.1"}, "notes": ["A carrier's mass is the harmonic mean over directions.", "The distance to the next band is the least at one k-point, among the states within 0.1 eV of the edge.", "Values are capped at 50 mₑ. A heavier mass is only rough, and the interpolation's noise can make it far too light.", "Coordinates of k are in the reciprocal axes of the conventional cell."], "caution": "The crystal's structure or ground state is in some doubt; see the notes after the results.", "structure": {"cell": {"a": 6.095, "b": 6.799, "c": 16.07, "alpha": 79.5, "beta": 86.06, "gamma": 61.92}, "sites": [["Si", "2i", 0.0026, 0.3385, 0.355], ["C", "2i", 0.0926, 0.7419, 0.7332], ["C", "2i", 0.1378, 0.5327, 0.3154], ["C", "2i", 0.1662, 0.6755, 0.9898], ["C", "2i", 0.181, 0.7952, 0.7858], ["C", "2i", 0.1886, 0.6511, 0.079], ["C", "2i", 0.2822, 0.5204, 0.5825], ["C", "2i", 0.2374, 0.078, 0.4226], ["C", "2i", 0.2669, 0.7955, 0.9385], ["C", "2i", 0.2807, 0.8559, 0.8464], ["C", "2i", 0.3047, 0.747, 0.1154], ["C", "2i", 0.3868, 0.8929, 0.9756], ["C", "2i", 0.4076, 0.8744, 0.0637], ["C", "2i", 0.4066, 0.9835, 0.8315], ["C", "2i", 0.4724, 0.0108, 0.9112], ["H", "2i", -0.0116, 0.3202, 0.7291], ["H", "2i", 0.0707, 0.6007, 0.9631], ["H", "2i", 0.1105, 0.5547, 0.1198], ["H", "2i", 0.1762, 0.5943, 0.3681], ["H", "2i", 0.2415, 0.4635, 0.5289], ["H", "2i", 0.1778, 0.9472, 0.4361], ["H", "2i", 0.3135, 0.4448, 0.2838], ["H", "2i", 0.3577, 0.6362, 0.5577], ["H", "2i", 0.3167, 0.7266, 0.1836], ["H", "2i", 0.2655, 0.116, 0.4831], ["H", "2i", 0.4277, 0.3734, 0.6215], ["H", "2i", 0.4173, 0.0082, 0.3919], ["H", "2i", 0.4475, 0.0512, 0.7697]], "relaxed_in": "r²SCAN+rVV10", "starting_structure": "a measured one from the Crystallography Open Database"}, "values": {"electron_mass_mₑ": 3.8, "electron_masses_by_direction_mₑ": {"at 14° from a": 1.6, "at 14° from b": 6.1, "at 2° from the normal to the ab plane": "over 50"}, "electron_density_of_states_mass_mₑ": 4.6, "effective_density_of_conduction_states_at_300_K_per_cm3": 2.4e+20, "conduction_bottom_at": "zone-boundary point k = (0.5, 0, −0.5)", "distance_to_the_next_conduction_band_eV": 1.78, "hole_mass_mₑ": 7.7, "hole_masses_by_direction_mₑ": {"at 16° from a": 3.7, "at 20° from the normal to the ac plane": 9.8, "at 3° from the normal to the ab plane": "over 50"}, "hole_density_of_states_mass_mₑ": 7.1, "effective_density_of_valence_states_at_300_K_per_cm3": 4.8e+20, "valence_top_at": "zone-boundary point k = (0, 0, 0.5)", "distance_to_the_next_valence_band_eV": 0.64}, "ground_state": {"method": "r²SCAN+rVV10", "program": "dft", "energy_above_hull_meV_per_atom": 190, "magnetic_order": "none"}, "notes_on_the_results": {"notes": ["Electrons, whose edge lies at the zone-boundary point k = (0.5, 0, −0.5): 1.60 mₑ at 14° from a, 6.08 at 14° from b and 120 at 2° from the normal to the ab plane, with a harmonic mean of 3.76. Their density-of-states mass, with all bands and valleys, is 4.56 mₑ. At the edge's own wavevector, the next band lies 1.88 eV higher. Among the states within 0.1 eV of the edge, that vertical distance falls to about 1.78 eV.", "Holes, whose edge lies at the zone-boundary point k = (0, 0, 0.5): 3.71 mₑ at 16° from a, 9.81 at 20° from the normal to the ac plane and 62 at 3° from the normal to the ab plane, with a harmonic mean of 7.74. Their density-of-states mass, with all bands and valleys, is 7.15 mₑ. At the edge's own wavevector, the next band lies 0.69 eV lower. Among the states within 0.1 eV of the edge, that vertical distance falls to about 0.64 eV.", "The remaining notes are on the crystal's structure and ground state.", "The crystal's relaxation moved far from the starting structure.", "Its volume ends 6% smaller than in the measured structure from which it began. The calculation leaves out thermal and zero-point expansion.", "In our tests on crystals of molecules, so narrow a gap in r²SCAN+rVV10 was typically 25 to 40% narrower than HSE06's, which may itself be too narrow."], "on_the_method": {"known_error": "We have no test on crystals of molecules or on bands as narrow as its electrons' and holes', whose masses depend strongly on the functional, and whose real carriers often hop as small polarons."}}, "run_times": {"this_property": ["r²SCAN+rVV10 single point with band energies, 5 runs (56 atoms, 24 k-points): from 9 s (bands at 1 k-point) to 73 s (bands at 320 k-points) on 16 vCPUs (Intel Xeon), summing to 3.4 min.", "BoltzTraP2, band interpolation and Boltzmann transport (56 atoms, 2 bands, 321 irreducible k-points): 3 s on 4 vCPUs (AMD EPYC).", "Together these used 55 vCPU-minutes."]}}